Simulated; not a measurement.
{"step": "Ta(HBr)NBr3* → TaNBr3* + HBr*", "face": "ε-TaN(10-11)", "about": "Part of a network of reactions for the thermal atomic layer deposition of TaN on itself. The slab was cut from the crystal at rev-vdW-DF2's lattice (a = 5.210, c = 2.913 Å), and is 9.2 Å thick, with its lowest 58% of atoms held and N outermost. In rev-vdW-DF2 it had the lowest surface energy of 12 endings with the film's own formula, of 4 low-index faces that aren't polar, each in its smallest cell. In rev-vdW-DF2's tests of this slab with Cl, CO and an adatom, a finer k-mesh than the energies' moved an energy of adsorption by up to 0.02 eV (0.7%), a wider cell (where the site was the same) by 0.006 eV (0.3%), and more held layers by 0.03 eV (1.1%), where the percentages are of those energies' mean size. Vibrations are taken on a rigid slab, so by the reduced mass the stretch of a bond to one of its N, other than H's, can be a quarter or more too low. The film is taken to be this form of the crystal, though it may grow in another, or be amorphous.", "method": "Plane-wave PAW DFT in our DFT code. rev-vdW-DF2 made the structures and vibrations, from starts that learned potentials proposed, and r²SCAN+rVV10, optB88-vdW and RPBE are single points on those structures. optB88-vdW is close kin to rev-vdW-DF2, so their agreement shows little, and RPBE has no dispersion, so it binds large fragments too weakly. A star marks what is adsorbed. Each fragment is alone in its cell on a clean face, where a film that grows is crowded and rough. Energies are electronic, with no zero-point energy unless they say so. The slab is Ta48N48, with its lowest 56 atoms held, in a cell of 1.12 nm² by 27.5 Å, with a dipole correction. Its k-mesh is 2×2 shifted for structures and 3×3 shifted for energies, which are extrapolated from a Gaussian smearing of 0.2 eV. Each energy had a search for lower electronic states. rev-vdW-DF2's also tested for a magnet, and the other methods have spin only where it found one. Wavenumbers are with the slab held still, so by the reduced mass the stretch of a bond to one of its atoms is too low, by up to about half where that atom is much the lighter. Reactants and products are each at their lowest found, and apart, from runs that aren't among those timed here. Atoms count as bonded within 1.22 times the sum of their covalent radii plus 0.1 Å, and hollows of different stacking aren't told apart.", "search": "The learned potential PET-MAD began 18 scans and 40 guesses with the bonds half made, and refined the lowest, which it also tried at 24 other places. Another learned potential climbed from 32 copies of the lowest tops. DFT tried 3 of the lowest paths, and a lower one may exist. Moves between sites and conformers are taken to be faster than the step. One calculator jumped between all these structures, which is the likely cause of any warning on its trajectory's energy.", "known_errors": ["Against 15 barriers of small molecules on Ru, Rh, Ir and NiAl, derived from measurements (three are those of functionals that match molecular beams, one of them RPBE), the mean absolute error was 0.41 eV (46% of the mean size) in rev-vdW-DF2, 0.50 (55%) in r²SCAN+rVV10, 0.35 (39%) in optB88-vdW and 0.16 (18%) in RPBE. On average rev-vdW-DF2 put the 7 from the gas 0.56 eV (77%) too low, the 5 splittings on the surface 0.29 eV (31%) too low and the 3 recombinations 0.28 eV (22%) too high. In rev-vdW-DF2, 29 differences between them of over 0.2 eV (0.87 on average) were 58% off, and 86% had the right sign. So rev-vdW-DF2 missed our pass mark (0.2 eV and 25%, with differences under 50% off and 85% right in sign). RPBE met it. Trends between faces are barely tested. No measured case had a halogen, a precursor or a large ligand, or was on Mo or a silicide.", "In all 26 whole reactions that were checked against tabulated enthalpies (of metal halides, carbonyls and RuO₄), all four methods put the way from the gaseous precursor to the film too far uphill, by a mean 1.6 to 1.9 eV a molecule (47% to 57% of the mean size). Their spread doesn't show this error, and how it's shared among the steps is unknown.", "A random 162 steps were searched again on PET-MAD alone, about three times as hard and from another seed. In rev-vdW-DF2 its top was over 0.1 eV lower (about 14% of a typical barrier) in 24, and that much higher in 11. Only 10 of the lower ones were converged saddles that lead to the products, and those were at most 0.5 eV lower.", "As a test of the program alone, VASP made r²SCAN+rVV10 single points on the same structures for 1099 steps of smaller fragments without spin. Its barriers differed from our DFT code's by a mean 0.004 eV (0.6% of their mean size), and by at most 0.03."], "outcome": "The top is a saddle that was converged on DFT's forces, with a negative curvature along its mode. DFT relaxations from its two sides gave the structures before and after it. Those could stop at 0.05 eV/Å, so either may be a shelf and no true minimum.", "top_above_the_reactants_eV": {"r²SCAN+rVV10": 0.67, "optB88-vdW": 0.58, "RPBE": 0.41}, "reaction_energy_eV": {"rev-vdW-DF2": -1.01, "r²SCAN+rVV10": -1.0, "optB88-vdW": -1.0, "RPBE": -1.11, "range": "0.11 eV, 11% of their mean size (0.01 eV without RPBE)", "signs": "agree"}, "rates": {"about": "By transition-state theory, at kT/h over the highest in free energy of the top and the two sides, with no tunnelling, diffusion or count of equivalent paths. Where two fragments meet, a constant is per site, and is to be multiplied by both coverages. The adsorbate's atoms vibrate harmonically on a rigid slab, with imaginary modes and those under 50 cm⁻¹ raised to that, which understates the entropy of what is loosely bound.", "°C": [200, 300, 400], "forward": {"rev-vdW-DF2_zero_point_change_to_the_top_eV": -0.01, "rev-vdW-DF2_prefactor_over_the_top_at_300_°C_per_s": "6.8e+12", "log10_rate_constant_per_s": {"rev-vdW-DF2": [6.9, 8.0, 8.7], "r²SCAN+rVV10": [5.8, 7.0, 7.9], "optB88-vdW": [6.7, 7.8, 8.6], "RPBE": [8.5, 9.3, 9.9], "range": [2.7, 2.3, 2.0], "range_without_RPBE": [1.1, 1.0, 0.8]}}, "backward": {"rev-vdW-DF2_zero_point_change_to_the_top_eV": 0.0, "rev-vdW-DF2_prefactor_over_the_top_at_300_°C_per_s": "1.3e+13", "log10_rate_constant_per_s": {"rev-vdW-DF2": [-3.7, -0.7, 1.4], "r²SCAN+rVV10": [-4.8, -1.6, 0.6], "optB88-vdW": [-3.8, -0.8, 1.3], "RPBE": [-3.2, -0.3, 1.8], "range": [1.6, 1.3, 1.2], "range_without_RPBE": [1.1, 0.9, 0.8]}}}, "in_rev-vdW-DF2": {"apart": {"Ta(HBr)NBr3*": "Ta to 1 N and 2 Ta; Br to 1 Ta (×3); N to 2 Ta", "TaNBr3*": "Ta to 1 N and 2 Ta; Br to 1 Ta (×2); N to 2 Ta", "HBr*": "Br to 1 Ta"}, "along_the_path": {"before": {"eV_against_the_top_on_the_structures_mesh": 0.0, "parting_Ta1–Br2_Å": 3.23, "bonded": "Ta to 1 N and 2 Ta; Br to 1 Ta; Br to 2 Ta; N to 2 Ta"}, "top": {"eV_against_the_top_on_the_structures_mesh": 0.0, "parting_Ta1–Br2_Å": 3.32, "bonded": "Ta to 1 N and 2 Ta; Br to 1 Ta; Br to 2 Ta; N to 2 Ta"}, "after": {"eV_against_the_top_on_the_structures_mesh": -0.88, "parting_Ta1–Br2_Å": 5.44, "bonded": "Ta to 1 N and 3 Ta; Br to 1 Ta (×4); N to 2 Ta"}}, "at_the_top": {"bonds_to_the_slab_Å": {"Ta1–N(s)": [2.03], "Ta1–Ta(s)": [2.85, 2.93], "Br5–Ta(s)": [2.71], "Br6–Ta(s)": [2.7, 2.94], "N7–Ta(s)": [2.1, 2.18]}, "own_bonds_Å": {"Br2–H3": 1.44, "Ta1–Br4": 2.5, "Ta1–Br5": 2.62, "Ta1–Br6": 3.03, "Ta1–N7": 1.88}, "bader_charge_e": -1.1, "bader_charges_e": {"Ta1": 1.94, "Br2": -0.12, "H3": 0.13, "Br4": -0.57, "Br5": -0.51, "Br6": -0.59, "N7": -1.37}, "work_function_eV": {"clean": 4.28, "with_it": 4.3}, "d_band_centre_of_the_bonded_atoms_when_clean_eV": 0.9, "largest_move_of_a_slab_atom_Å": 0.18, "wavenumbers_cm-1": "2 14 32 35 43 57 68 78 80 107 114 121 138 148 183 246 269 337 451 762 2445", "structure_Å": "Ta1 0.00 0.00 1.70; Br2 0.09 3.07 2.97; H3 0.57 2.76 4.30; Br4 0.97 -1.04 3.75; Br5 -2.51 0.64 2.09; Br6 2.82 1.10 1.50; N7 -0.66 -1.35 0.57; Ta(s) 1.43 0.06 -0.86; Ta(s) -1.83 0.16 -0.48; N(s) -0.10 1.23 0.09; Ta(s) 3.65 2.69 -0.51; Ta(s) -0.44 -2.52 -1.16"}}, "doubts": ["Some of these results are doubtful; see the notes after them."], "notes_on_the_results": {"doubts": ["On a rigid slab the saddle has no imaginary mode, so its lowest one is left out of the rates."]}, "run_times": ["a search for a fragment's poses with the learned potential PET-MAD (103 atoms): 914 s on 16 vCPUs (AMD EPYC).", "a search for a step's saddles with the learned potential PET-MAD (103 atoms): 1,953 s on 16 vCPUs (AMD EPYC).", "rev-vdW-DF2 search for a saddle and its ends in our DFT code, with the learned potential PET-MAD choosing the steps, 2 runs (103 atoms): 1,472 to 2,273 s each on 16 vCPUs (AMD EPYC).", "rev-vdW-DF2 relaxation of a slab in our DFT code (96 atoms): 72 s on 16 vCPUs (AMD EPYC).", "rev-vdW-DF2 single point on a slab in our DFT code, with a search for lower electronic states, 3 runs (96 to 103 atoms): 88 to 1,863 s each on 16 vCPUs (AMD EPYC, Intel Xeon).", "r²SCAN+rVV10 single point on a slab in our DFT code, with a search for lower electronic states, 2 runs (96 to 103 atoms): 280 to 289 s each on 16 vCPUs (AMD EPYC).", "optB88-vdW single point on a slab in our DFT code, with a search for lower electronic states, 2 runs (96 to 103 atoms): 119 to 127 s each on 16 vCPUs (Intel Xeon).", "RPBE single point on a slab in our DFT code, with a search for lower electronic states, 2 runs (96 to 103 atoms): 96 to 103 s each on 16 vCPUs (AMD EPYC, Intel Xeon).", "searches for saddles and their ends with a learned potential, and not DFT (103 atoms): 14 s on one shared H100.", "rev-vdW-DF2 force constants of an adsorbate by finite differences in our DFT code, 2 runs (103 atoms): 408 to 1,024 s each on 16 vCPUs (AMD EPYC, Intel Xeon)."]}